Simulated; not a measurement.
{"formula": "P2Te2S9", "space_group": "Cc", "property": "Bader charges", "method": {"name": "r²SCAN+rVV10, with Bader's analysis of the density", "program": "our DFT code", "known_error": "In our tests on over 100 crystals, our DFT code's and VASP's mean charges of an element differed by 0.01 e in the median, and by about 0.3 e at most, in perchlorates, where our DFT code's match a calculation with all the electrons."}, "notes": ["Sites are numbered by element in the order of the structure's list, and are given only where an element's atoms differ by 0.05 e or more.", "A Bader charge is not an oxidation state: in a salt it's usually smaller, and in an alloy it also counts how the atoms share the space.", "Our own script averages the atoms' charges, and gives any maximum of the density on a bond between two like atoms of a non-metal or metalloid to those atoms.", "The values leave out spin–orbit coupling.", "The remaining notes are on the crystal's structure and ground state.", "The gap in r²SCAN+rVV10 is typically 20 to 30% too narrow, by our tests."], "values": {"mean_charges_e": {"P": 1.65, "Te": 1.22, "S": -0.64}, "charges_of_unlike_sites_e": {"S1": -0.77, "S2": -0.54, "S3": -0.56, "S4": -0.59, "S5": -0.69, "S6": -0.46, "S7": -0.84, "S8": -0.57, "S9": -0.71}, "mean_basin_volumes_Å3": {"P": 10.2, "Te": 23.7, "S": 27.4}}, "structure": {"cell": {"a": 6.777, "b": 16.405, "c": 11.543, "beta": 100.61}, "sites": [["P", "4a", 0, 0.1048, 0], ["P", "4a", 0.0895, 0.1822, 0.6116], ["Te", "4a", 0.3804, 0.2143, 0.3243], ["Te", "4a", 0.4237, 0.012, 0.5578], ["S", "4a", 0.0376, 0.1822, 0.436], ["S", "4a", 0.0514, 0.4159, 0.8929], ["S", "4a", 0.1015, 0.2245, 0.9933], ["S", "4a", 0.1328, 0.2988, 0.6866], ["S", "4a", 0.1326, 0.0745, 0.1666], ["S", "4a", 0.1574, 0.0285, 0.899], ["S", "4a", 0.2098, 0.4017, 0.4382], ["S", "4a", 0.3771, 0.1347, 0.6743], ["S", "4a", 0.3857, 0.373, 0.1913]], "relaxed_in": "r²SCAN+rVV10", "starting_structure": "a calculated one from the Open Quantum Materials Database"}, "ground_state": {"method": "r²SCAN+rVV10", "program": "our DFT code", "energy_above_hull_meV_per_atom": 56, "magnetic_order": "none"}, "run_times": {"this_property": ["Our DFT code, r²SCAN+rVV10 single point with Bader charges (26 atoms, 72 k-points): 43 s on 16 vCPUs (AMD EPYC)."]}}